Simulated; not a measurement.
{"formula": "Ba2FeUO6", "space_group": "Fm-3m", "property": "effective masses", "method": {"name": "r²SCAN+U without spin–orbit coupling or phonons, as the bare bands' conductivity masses, averaged over each edge's carriers at 300 K", "program": "The DFT code and BoltzTraP2 26.3.1"}, "notes": ["The distance to the next band is the least at one k-point, among the states within 0.1 eV of the edge.", "A density-of-states mass is that of one band with both spins which would hold as many carriers.", "The moments are held in their order, which a real crystal may have lost at 300 K. Another order, even of nearly the same energy, can halve or double a heavy mass.", "Values are capped at 50 mₑ. A heavier mass is only rough, and the interpolation's noise can make it far too light.", "These masses can depend strongly on the U, and with the same U two codes differed by a quarter in one of our tests. Real carriers in such a crystal may hop as small polarons, which are left out.", "In reality an actinide's 5f bands are much changed by spin–orbit coupling and by correlation, which are left out, so the figures for any edge that is made of them are only a rough guide.", "The remaining notes are on the crystal's structure and ground state.", "The ground state's moments on uranium are the spins alone, without the orbital moments that spin–orbit coupling brings. The real moments on uranium, and their order, may be quite different, or they may vanish.", "In our tests on oxides, the gap in r²SCAN with a U missed measured ones by 0.5 eV on average, and was about as often too wide as too narrow.", "With spin–orbit coupling a gap in r²SCAN+U is usually too narrow, so it needn't be nearer the real one than the gap without.", "r²SCAN+U can choose the wrong magnetic order, or give one to a crystal that really has none."], "caution": "Some of these results are doubtful; see the notes after them.", "values": {"electron_mass_mₑ": 4.5, "electron_density_of_states_mass_mₑ": 8.6, "effective_density_of_conduction_states_at_300_K_per_cm3": 6.4e+20, "conduction_bottom_at": "Γ", "distance_to_the_next_conduction_band_of_its_spin_eV": 0.0, "distance_to_the_conduction_bottom_of_the_other_spin_eV": 1.03, "hole_mass_mₑ": "over 50", "hole_density_of_states_mass_mₑ": 34, "effective_density_of_valence_states_at_300_K_per_cm3": 4.9e+21, "valence_top_at": "W", "distance_to_the_next_valence_band_of_its_spin_eV": 0.58, "distance_to_the_valence_top_of_the_other_spin_eV": 1.13}, "structure": {"cell": {"a": 8.382}, "sites": [["Ba", "8c", 0.25, 0.25, 0.25], ["Fe", "4a", 0, 0, 0], ["U", "4b", 0.5, 0.5, 0.5], ["O", "24e", 0.2438, 0, 0]], "relaxed_in": "r²SCAN+U (U = 2.5 eV on Fe and 1 eV on uranium)", "starting_structure": "a measured one from the Crystallography Open Database"}, "ground_state": {"method": "r²SCAN+U", "program": "dft", "energy_above_hull_meV_per_atom": 0, "magnetic_order": "ferromagnetic"}, "notes_on_the_results": {"notes": ["Three bands of one spin meet at the conduction bottom.", "Holes, whose edge lies at W: 440 mₑ in all directions. Their density-of-states mass, that of one band with both spins which would hold as many carriers as all their valleys do, is 33.8 mₑ. At the edge's own wavevector, the next band of its spin lies 1.00 eV lower. Among the states within 0.1 eV of the edge, that vertical distance falls to about 0.58 eV. The other spin's edge lies about 1.13 eV lower."], "on_the_method": {"known_error": "We have no test on magnets or on bands as narrow as its electrons' and holes', whose masses depend strongly on the functional and the U, and whose real carriers often hop as small polarons."}}, "run_times": {"this_property": ["r²SCAN+U single point with band energies (10 atoms, 7×7×7 k-mesh, bands at 20 k-points, spin-polarised): 16 s on 4 vCPUs (AMD EPYC).", "r²SCAN+U single point with band energies, 4 runs (10 atoms, 7×7×7 k-mesh, spin-polarised): from 8 s (bands at 61 k-points) to 20 s (bands at 320 k-points) on 16 vCPUs (AMD EPYC), summing to 59 s.", "BoltzTraP2, band interpolation and Boltzmann transport (10 atoms, 4 bands, 164 irreducible k-points): 6 s on 4 vCPUs (Intel Xeon).", "Together these used 17 vCPU-minutes."]}}